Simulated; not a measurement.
{"formula": "LaNi2Ag3", "space_group": "P6/mmm", "property": "electric field gradients and quadrupole couplings", "method": {"name": "r²SCAN", "program": "our DFT code", "known_error": "In our tests on 74 crystals, 83 quadrupole couplings of various elements lay typically 10% from the measured ones, and within 25% four times in five, though small ones can be far off."}, "notes": ["The gradients are for atoms at rest. Vzz is the tensor's principal value of largest size. A coupling is the size of eQVzz/h, for the isotope's tabulated quadrupole moment Q (Stone, IAEA, INDC(NDS)-0833, 2021).", "The gradient at Ni is less sure than the known error says. In our repeats of gradients over 0.3 × 10²¹ V/m² that passed our other checks, our DFT code's and VASP's sizes differed by over a quarter at 17 of 48 sites of Ni and 12 of 44 of Ir, against 4% of all others."], "caution": "Some of these results are doubtful; see the notes after them.", "values": {"sites": {"La": {"Vzz_1e21_V_per_m2": 9.4, "asymmetry": 0.0, "Vzz_axis": "along c", "isotope": "139La", "quadrupole_coupling_size_MHz": 46.8, "highest_NQR_line_MHz": 10.0}, "Ni": {"Vzz_1e21_V_per_m2": -1.11, "asymmetry": 0.0, "isotope": "61Ni", "quadrupole_coupling_size_MHz": 4.36, "highest_NQR_line_MHz": 2.18}, "Ag": {"Vzz_1e21_V_per_m2": 9.75, "asymmetry": 0.71}}}, "structure": {"cell": {"a": 5.39, "c": 4.314}, "sites": [["La", "1a", 0, 0, 0], ["Ni", "2c", "1/3", "2/3", 0], ["Ag", "3g", 0.5, 0, 0.5]], "relaxed_in": "r²SCAN", "starting_structure": "a guess, made by putting other elements into another crystal's structure, and relaxing or resizing it with learned potentials"}, "ground_state": {"method": "r²SCAN", "program": "our DFT code", "energy_above_hull_meV_per_atom": 147, "magnetic_order": "none"}, "notes_on_the_results": {"notes": ["At Ni and Ag, a coarser mesh of k-points may change the gradient by up to a quarter, or by 0.04 × 10²¹ V/m² where it is small."]}, "run_times": {"this_property": ["Our DFT code, r²SCAN single point with electric field gradients, 2 runs (6 atoms): 34 s (2,160 k-points) and 52 s (4,275 k-points) on 4 vCPUs (Intel Xeon)."]}}